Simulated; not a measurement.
{"formula": "Fe3Ni2Rh3", "space_group": "Immm", "property": "orbital make-up of the electronic states", "method": {"name": "r²SCAN, with Löwdin's projections of the states", "program": "our DFT code", "known_error": "In our tests on 61 crystals, our DFT code and VASP agreed within 0.05 eV on a centre and 1 point on a share nine times in ten, but another choice of orbitals often changes a share by 10 to 60% of itself, and typically moves a centre by 0.1 eV, or by 0.3 for an early metal's d and 0.7 for a metal's p."}, "notes": ["Our DFT code projects the states on free atoms' orbitals, made orthogonal by Löwdin's method, and our own script averages over energy, so counts and shares are approximate.", "A shell's centre is the mean energy of the middle 80% of its filled states, over all its element's atoms, and its marks are the means around their 10% and 90% points. Its count includes its share of the bonds, so a formally empty shell has one too.", "Energies are from the Fermi level, and states are counted down to −12 eV. A shell may have gaps between its marks, so its centre is a mean and needn't be a level. Weight in a distant band can pull a mark far out, and the centre too.", "Densities of states are of both spins, and are converged to about 5%, except beside narrow peaks and in dips. Those at the Fermi level are averaged over about 0.1 eV, so beside a steep edge they take in its tail.", "The rest of the states lies in shells that aren't named, such as most elements' outer s, or in no orbital, as between the atoms. Most metals' empty p shells aren't projected on, so their neighbours' counts and shares take in part of that weight.", "The remaining notes are on the crystal's structure and ground state.", "r²SCAN puts the magnetic metals Cr, Fe and Co too low in energy beside many of their compounds, so one that has been made can seem unstable, most of all where that element is among its competing phases.", "r²SCAN can give a metal moments that are too large, or that the real one lacks, and can choose the wrong order."], "caution": "The crystal's structure or ground state is in some doubt; see the notes after the results.", "structure": {"cell": {"a": 3.052, "b": 4.107, "c": 16.224}, "sites": [["Fe", "2a", 0, 0, 0], ["Fe", "4j", 0.5, 0, 0.3669], ["Ni", "4i", 0, 0, 0.2565], ["Rh", "2c", 0.5, 0.5, 0], ["Rh", "4j", 0.5, 0, 0.1276]], "relaxed_in": "r²SCAN", "starting_structure": "a calculated one from the Alexandria database"}, "values": {"filled_shells": {"Fe 3d": {"electrons_per_atom": 6.4, "centre_eV": -3.94, "lower_mark_eV": -5.8, "upper_mark_eV": -1.6}, "Ni 3d": {"electrons_per_atom": 8.8, "centre_eV": -2.25, "lower_mark_eV": -4.2, "upper_mark_eV": -0.8}, "Rh 4d": {"electrons_per_atom": 8.4, "centre_eV": -3.22, "lower_mark_eV": -5.5, "upper_mark_eV": -1.2}}, "states_at_the_fermi_level_per_eV_per_atom": 0.4, "mean_states_per_eV_per_atom_in_ranges_from_the_fermi_level": {"−1.5 to 0 eV": 0.91, "−0.3 to 0 eV": 0.34, "0 to 0.3 eV": 0.68, "0 to 1.5 eV": 1.09}, "shares_at_the_fermi_level_percent": {"Fe 3d": 31, "Ni 3d": 30, "Rh 4d": 19, "the rest": 19}, "states_at_the_fermi_level_per_eV_per_atom_of_its_element": {"Fe 3d": 0.33, "Ni 3d": 0.49, "Rh 4d": 0.2}}, "ground_state": {"method": "r²SCAN", "program": "our DFT code", "energy_above_hull_meV_per_atom": 38, "magnetic_order": "ferromagnetic"}, "notes_on_the_results": {"notes": ["Within 1.5 eV of the Fermi level the density of states, per eV and atom and averaged over about 0.1 eV, is highest (1.42) at −1.15 eV. Within 1.5 eV of the Fermi level it is lowest (0.30) at −0.15 eV.", "The remaining notes are on the crystal's structure and ground state.", "The crystal's relaxation moved far from the starting structure.", "The ground state leaves out spin–orbit coupling, which is strong on Rh, and can change or remove the moments, and with them the order and any gap."]}, "run_times": {"this_property": ["Our DFT code, r²SCAN single point with density of states (8 atoms, 12×12×12 k-mesh, 22×22×22 k-mesh for the density of states, spin-polarised): 2.7 min on 16 vCPUs (AMD EPYC)."]}}